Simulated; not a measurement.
{"formula": "Ir6Sn5B2", "space_group": "P-62m", "property": "surface energy and work function", "of": {"face": "(1 1 -2 0)", "terminations": ["half a plane of Sn, with 2 Sn at 0.70 Å beneath it as cut", "half a plane of Sn, with Sn2B2 at 0.64 Å beneath it as cut"]}, "method": {"name": "r²SCAN on a slab", "program": "dft", "known_error": "In our r²SCAN tests, work functions were 0.2 eV too low on average and up to 0.7 (37 faces of 16 crystals), and five elements' mean surface energies within 21% of measurement; compounds' are untested."}, "notes": ["The surface stress is rough: in our test on one face of a metal, it went from 0.8 to 1.9 N/m with the mesh and the thickness.", "The cut leaves half of one plane on each side, and a face that ends in a whole plane can have very different values.", "The cut breaks 17.0 Ir–Sn (2.69 to 2.87 Å), 6.2 Ir–B (2.18 to 2.21 Å), 6.2 Ir–Ir (2.92 Å) and 3.9 Sn–B (2.68 Å) bonds per nm², besides 9.3 Sn–Sn (3.46 Å) contacts, for the two new faces together.", "The slab's two sides differ, so its energy and stress are their means, and any pair of numbers is in the order of the terminations.", "The slab is bare and stoichiometric. A learned potential (PET-OMat) chose its cut and starting positions, from which r²SCAN relaxed it, with its middle held. A reconstruction may have been missed, and no other thickness was tried.", "The values leave out spin–orbit coupling."], "caution": "Some of these results are doubtful; see the notes after them.", "values": {"mean_surface_energy_J_per_m2": 1.24, "work_function_eV": [4.65, 4.63], "mean_tensile_surface_stress_averaged_over_directions_N_per_m": 1.2, "outer_atoms_move_out_from_slab_middle_A": [{"Sn": 0.04}, {"Sn": 0.11}]}, "structure": {"cell": {"a": 6.645, "c": 5.611}, "sites": [["Ir", "6i", 0.2536, 0, 0.2456], ["Sn", "2c", "1/3", "2/3", 0], ["Sn", "3g", 0.597, 0, 0.5], ["B", "1a", 0, 0, 0], ["B", "1b", 0, 0, 0.5]], "relaxed_in": "r²SCAN", "starting_structure": "a measured one from the Crystallography Open Database", "slab": {"atoms": 104, "thickness_A": 13.3, "surface_cell": {"a": 5.61, "b": 23.02, "gamma": 90.0}}}, "ground_state": {"method": "r²SCAN", "program": "dft", "energy_above_hull_meV_per_atom": 0, "magnetic_order": "none"}, "notes_on_the_results": {"notes": ["Relaxing moves B atoms by up to 1.2 Å, so the values are of a face that has rearranged, and may no longer end as it was cut.", "Another cut of this face gives 1.21 J/m², as the mean of its two sides."]}, "run_times": {"this_property": ["The learned potential PET-OMat, first guess at the structure, which DFT may not use (13 atoms): 13 s on 4 vCPUs (AMD EPYC).", "The learned potential PET-OMat, screening and relaxations of candidate slabs, 3 runs (at most 112 atoms): from 94 s (1 face) to 4.5 min (12 faces) on 16 vCPUs (AMD EPYC), summing to 8.0 min.", "r²SCAN relaxation in a fixed cell, 5 runs (cell with vacuum): from 57 s (26 atoms, 42 k-points, 5 steps) to 4.6 min (78 atoms, 15 k-points, 6 steps) on 16 vCPUs (AMD EPYC), summing to 13 min.", "r²SCAN single point, 10 runs: from 30 s (13 atoms, 1,000 k-points) to 5.6 min (78 atoms, 35 k-points, cell with vacuum) on 16 vCPUs (AMD EPYC), summing to 22 min.", "Together these used 12 vCPU-hours.", "These runs were for 5 cuts of its faces together."]}}